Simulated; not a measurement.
{"material": "Pt₃Ga on 3C-SiC(110)", "family": "contacts to silicon carbide", "design": {"semiconductor": "3C-SiC", "face": "(110)", "contact": "Pt3Ga"}, "name": "Pt₃Ga on 3C-SiC(110)", "semiconductor": "3C-SiC", "semiconductor_face": "(110)", "contact": "Pt3Ga", "contact_structure": "relaxed from COD 1523390", "contact_space_group": "P4/mbm", "spin": "none, so any magnetic order is left out", "terminating_element": null, "segregated_element": null, "method": "Periodic cells of alternating semiconductor and contact, each with two interfaces and its own orientation of the contact, which takes the strain. The learned potential PET-MAD chose each cell's endings and arrangement. Our DFT code then relaxed all but the semiconductor's middle in r²SCAN (PAW, 480 eV). A barrier joins r²SCAN's Fermi level to the bulk's HSE06 band edges through the electrostatic potential in that middle, with spin–orbit coupling in the valence edge. It and the interface energy are means of the cell's two interfaces. The interface energy is against the bulk semiconductor and the strained contact, whose strain energy is the learned potential's, at the chemical potentials given, which are in the middle of any range that is left free, and against the pure element for any added atoms. That with no reservoir has each cell at the potentials that favour it least, of those that the two crystals allow. A relaxation has settled once its forces are under 0.12 eV/Å and the next step promises under 0.03 eV, or once they are under 0.35 eV/Å and two steps have gained under 0.03 eV.", "check_against_measurements": {"summary": "This method failed its comparison with measurements on such contacts. Against 8 published barriers of cleanly laid or reacted contacts on bare 6H-SiC, it was 0.39 eV off (root mean square), and 0.18 eV too high on average. Seven more, on oxygen-covered 3C-SiC, were 0.71 eV too low. Over all 15, the difference between two contacts was 0.51 eV off, which is worse than the 0.41 eV of predicting none, and had the right sign in only 12 of 23 pairs that differ by 0.2 eV or more. Most compounds, and interface energies, are unchecked. The calculated gaps are 0.11 to 0.14 eV under the measured ones in Hara's thesis (Kyoto University). So these values are this method's, and aren't known to be a real contact's.", "properties": {}}, "notes": ["every interface is clean and at 0 K; the search lets the outer 3 to 4 Å of each crystal mix, which for a reactive metal can take up most or all of the contact, as that may be only 11 Å thick", "the search is short and can miss the lowest arrangement, and the barriers have no image lowering or band bending", "the k-mesh is shifted to leave out the zone's centre, so states at a band's very edge aren't sampled; a negative barrier means that the Fermi level lies in the band, and its size is rough", "VASP supplied the band edges' small steps from the k-mesh to the true extrema, and the spin–orbit shift"], "caution": "Some of these results are doubtful; see the notes after them.", "electron_barrier_eV": 0.67, "hole_barrier_eV": 1.55, "hse06_band_gap_eV": 2.22, "interface_energy_J_per_m2": 0.44, "interface_energy_with_no_reservoir_J_per_m2": 1.05, "values_are": "means over the cells", "cells_without_a_result": 0, "barrier_standard_error_eV": 0.27, "barrier_standard_error_is": "from the 0.27 eV by which such a contact's cells usually scatter", "chemical_potentials_against_the_elements_eV": {"Si": -0.36, "C": -0.36, "Pt": -0.32, "Ga": -0.96}, "cells": [{"contact_face": "(100)", "contact_strains_percent": [-3.0, -4.7], "area_angstrom2": 40.2, "formula": "C35Ga8Pt28Si40", "electron_barrier_eV": 0.67, "hole_barrier_eV": 1.55, "interface_energy_J_per_m2": 0.44, "k_mesh": [6, 4, 1], "largest_force_eV_per_angstrom": 0.073, "relaxation_settled": true, "thickest_mixed_layer_angstrom": 2.4, "contact_atoms": 36, "contact_atoms_over_3.6_angstrom_from_the_semiconductors": 19, "structure_from_the_learned_potential": {"lattice_angstrom": [[3.079, 4.354, 0.0], [-6.157, 4.354, 0.0], [-3.299, 1.457, 33.779]], "species": ["Pt", "Pt", "Pt", "Ga", "Ga", "Pt", "Si", "Pt", "Pt", "Pt", "Pt", "Pt", "Si", "Si", "Si", "C", "Si", "Si", "C", "C", "Si", "C", "C", "C", "Si", "Si", "Si", "C", "Si", "C", "Si", "C", "Si", "C", "Si", "C", "Si", "C", "Si", "C", "Si", "C", "Si", "C", "Si", "C", "Si", "C", "Si", "C", "Si", "C", "Si", "C", "Si", "C", "Si", "C", "Si", "C", "Si", "C", "Si", "C", "Si", "C", "Si", "C", "Si", "C", "Si", "C", "Si", "C", "Si", "C", "Si", "C", "C", "Si", "C", "Si", "C", "Si", "Si", "Si", "Pt", "Pt", "Pt", "Pt", "Pt", "Ga", "Pt", "Ga", "Pt", "Pt", "Pt", "Pt", "Ga", "Pt", "Pt", "Ga", "Pt", "Pt", "Pt", "Pt", "Ga", "Ga", "Pt", "Pt", "Pt"], "cartesian_positions_angstrom": [[-0.185, 2.198, -14.944], [1.056, 4.553, -14.731], [-1.853, 6.906, -14.78], [-1.275, 4.855, -13.581], [-4.089, 6.794, -13.371], [-5.808, 4.6, -12.999], [-1.613, 1.766, -13.069], [-3.029, 3.479, -12.291], [0.039, 3.295, -12.145], [-2.231, 6.63, -11.584], [-1.383, 1.252, -10.709], [-4.666, 5.676, -10.682], [-3.004, 8.274, -10.133], [-0.093, 4.338, -10.045], [-2.982, 4.243, -10.028], [-1.576, 5.419, -9.934], [1.522, 2.195, -8.498], [-1.526, 2.185, -8.502], [-0.004, 3.304, -8.459], [-3.096, 3.23, -8.456], [-1.54, 6.486, -8.429], [-3.066, 7.582, -8.417], [-4.621, 5.442, -6.954], [-1.534, 1.092, -6.95], [0.001, 0.007, -6.935], [-3.082, 4.349, -6.93], [0.002, 4.362, -6.916], [-1.541, 5.426, -6.894], [-1.543, 6.53, -5.376], [-3.082, 3.262, -5.39], [-4.616, 6.53, -5.395], [-3.079, 7.624, -5.392], [-1.538, 2.179, -5.394], [0.005, 3.264, -5.388], [-3.079, 4.354, -3.848], [-1.539, 5.442, -3.848], [-6.157, 4.354, -3.848], [-4.618, 5.442, -3.848], [0.0, 4.354, -3.848], [-1.539, 1.088, -3.848], [-1.539, 6.531, -2.309], [-3.079, 3.265, -2.309], [-4.618, 6.531, -2.309], [-3.079, 7.619, -2.309], [-1.539, 2.177, -2.309], [0.0, 3.265, -2.309], [-3.079, 4.354, -0.77], [-1.539, 5.442, -0.77], [-6.157, 4.354, -0.77], [-4.618, 5.442, -0.77], [0.0, 4.354, -0.77], [-1.539, 1.088, -0.77], [-1.539, 6.531, 0.77], [-3.079, 3.265, 0.77], [-4.618, 6.531, 0.77], [-3.079, 7.619, 0.77], [-1.539, 2.177, 0.77], [0.0, 3.265, 0.77], [-3.079, 4.354, 2.309], [-1.539, 5.442, 2.309], [-6.157, 4.354, 2.309], [-4.618, 5.442, 2.309], [0.0, 4.354, 2.309], [-1.539, 1.088, 2.309], [-1.539, 6.531, 3.848], [-3.079, 3.265, 3.848], [-4.618, 6.531, 3.848], [-3.079, 7.619, 3.848], [-1.539, 2.177, 3.848], [0.0, 3.265, 3.848], [-3.076, 4.353, 5.382], [-1.537, 5.428, 5.351], [-6.159, 4.354, 5.4], [-4.623, 5.437, 5.407], [0.002, 4.359, 5.383], [-1.533, 1.089, 5.416], [-1.533, 6.505, 6.877], [-3.073, 7.575, 6.885], [-3.087, 3.235, 6.891], [1.511, 2.185, 6.954], [-0.004, 3.302, 6.924], [-1.521, 2.184, 6.98], [-1.568, 5.451, 8.365], [-2.963, 4.255, 8.452], [-0.111, 4.331, 8.524], [-3.017, 8.238, 8.619], [-4.672, 5.655, 9.127], [-1.397, 1.271, 9.164], [-2.288, 6.542, 10.135], [-2.704, 3.35, 10.548], [0.054, 3.24, 10.568], [-0.298, 5.484, 11.527], [-4.593, 5.662, 11.87], [-3.285, 8.182, 11.732], [-1.152, 1.756, 12.604], [-2.158, 6.049, 13.057], [-3.355, 3.622, 13.138], [0.741, 3.656, 13.223], [-4.396, 6.071, 14.524], [-2.802, 8.47, 14.251], [0.078, 5.856, 14.722], [-1.423, 3.849, 14.647], [-0.516, 1.821, 15.872], [-3.676, 3.884, 15.998], [-2.392, 6.267, 15.993], [1.307, 3.809, 16.083], [0.333, 6.109, 17.296], [-2.876, 8.188, 17.663], [-1.195, 4.117, 17.283], [-4.594, 5.905, 17.618], [-0.764, 1.918, 19.006]]}, "structure_relaxed_in_r2scan": {"lattice_angstrom": [[3.079, 4.354, 0.0], [-6.157, 4.354, 0.0], [-3.24, 1.413, 33.807]], "species": ["Pt", "Pt", "Pt", "Ga", "Ga", "Pt", "Si", "Pt", "Pt", "Pt", "Pt", "Pt", "Si", "Si", "Si", "C", "Si", "Si", "C", "C", "Si", "C", "C", "C", "Si", "Si", "Si", "C", "Si", "C", "Si", "C", "Si", "C", "Si", "C", "Si", "C", "Si", "C", "Si", "C", "Si", "C", "Si", "C", "Si", "C", "Si", "C", "Si", "C", "Si", "C", "Si", "C", "Si", "C", "Si", "C", "Si", "C", "Si", "C", "Si", "C", "Si", "C", "Si", "C", "Si", "C", "Si", "C", "Si", "C", "Si", "C", "C", "Si", "C", "Si", "C", "Si", "Si", "Si", "Pt", "Pt", "Pt", "Pt", "Pt", "Ga", "Pt", "Ga", "Pt", "Pt", "Pt", "Pt", "Ga", "Pt", "Pt", "Ga", "Pt", "Pt", "Pt", "Pt", "Ga", "Ga", "Pt", "Pt", "Pt"], "cartesian_positions_angstrom": [[-0.197, 2.214, -14.955], [1.023, 4.588, -14.702], [-1.935, 6.924, -14.788], [-1.294, 4.886, -13.602], [-4.104, 6.777, -13.324], [-5.842, 4.602, -12.98], [-1.631, 1.813, -13.072], [-3.024, 3.549, -12.311], [0.019, 3.288, -12.143], [-2.175, 6.644, -11.575], [-1.405, 1.23, -10.726], [-4.626, 5.677, -10.688], [-2.986, 8.296, -10.14], [-0.097, 4.313, -10.03], [-2.968, 4.254, -10.012], [-1.564, 5.414, -9.912], [1.542, 2.186, -8.493], [-1.533, 2.173, -8.498], [-0.001, 3.279, -8.456], [-3.089, 3.227, -8.452], [-1.536, 6.49, -8.424], [-3.054, 7.591, -8.423], [-4.614, 5.443, -6.947], [-1.533, 1.083, -6.949], [0.009, 0.007, -6.931], [-3.079, 4.348, -6.927], [0.003, 4.354, -6.915], [-1.538, 5.424, -6.89], [-1.541, 6.529, -5.378], [-3.081, 3.26, -5.388], [-4.613, 6.531, -5.396], [-3.077, 7.622, -5.389], [-1.537, 2.177, -5.397], [0.006, 3.26, -5.386], [-3.079, 4.354, -3.848], [-1.539, 5.442, -3.848], [-6.157, 4.354, -3.848], [-4.618, 5.442, -3.848], [0.0, 4.354, -3.848], [-1.539, 1.088, -3.848], [-1.539, 6.531, -2.309], [-3.079, 3.265, -2.309], [-4.618, 6.531, -2.309], [-3.079, 7.619, -2.309], [-1.539, 2.177, -2.309], [0.0, 3.265, -2.309], [-3.079, 4.354, -0.77], [-1.539, 5.442, -0.77], [-6.157, 4.354, -0.77], [-4.618, 5.442, -0.77], [0.0, 4.354, -0.77], [-1.539, 1.088, -0.77], [-1.539, 6.531, 0.77], [-3.079, 3.265, 0.77], [-4.618, 6.531, 0.77], [-3.079, 7.619, 0.77], [-1.539, 2.177, 0.77], [0.0, 3.265, 0.77], [-3.079, 4.354, 2.309], [-1.539, 5.442, 2.309], [-6.157, 4.354, 2.309], [-4.618, 5.442, 2.309], [0.0, 4.354, 2.309], [-1.539, 1.088, 2.309], [-1.539, 6.531, 3.848], [-3.079, 3.265, 3.848], [-4.618, 6.531, 3.848], [-3.079, 7.619, 3.848], [-1.539, 2.177, 3.848], [0.0, 3.265, 3.848], [-3.081, 4.358, 5.378], [-1.541, 5.432, 5.353], [-6.163, 4.355, 5.395], [-4.628, 5.44, 5.407], [-0.004, 4.36, 5.38], [-1.54, 1.086, 5.408], [-1.543, 6.516, 6.876], [-3.078, 7.584, 6.89], [-3.094, 3.244, 6.892], [1.514, 2.182, 6.95], [-0.012, 3.29, 6.922], [-1.537, 2.188, 6.944], [-1.565, 5.455, 8.356], [-2.968, 4.267, 8.45], [-0.113, 4.318, 8.524], [-3.028, 8.281, 8.613], [-4.652, 5.664, 9.141], [-1.419, 1.304, 9.135], [-2.246, 6.577, 10.113], [-2.665, 3.37, 10.543], [0.01, 3.215, 10.574], [-0.257, 5.499, 11.544], [-4.576, 5.709, 11.863], [-3.211, 8.202, 11.782], [-1.115, 1.773, 12.663], [-2.14, 6.078, 13.036], [-3.329, 3.652, 13.13], [0.794, 3.674, 13.186], [-4.374, 6.086, 14.54], [-2.763, 8.493, 14.296], [0.054, 5.82, 14.712], [-1.384, 3.779, 14.632], [-0.54, 1.783, 15.938], [-3.645, 3.887, 15.982], [-2.388, 6.283, 16.026], [1.318, 3.755, 16.096], [0.314, 6.098, 17.288], [-2.887, 8.148, 17.722], [-1.191, 4.115, 17.257], [-4.596, 5.849, 17.665], [-0.788, 1.889, 19.016]]}}], "notes_on_the_results": {"notes": ["in its cell the two crystals have mixed, so the interface isn't abrupt: the barrier there is that of the mixed layer found, and not of the contact's own crystal and face, and the interface energy includes the heat of that reaction, as far as this thin cell and short search let it go", "the search could add or remove atoms at the chemical potentials given, as if from a reservoir, and the interface energy includes what that gained; had the two crystals been their only source, with pure elements left over, the same cells would give 1.05 J/m², or less if those elements reacted in turn"]}, "run_times": ["structure search with the learned potential PET-MAD (111 atoms): 814 s on 16 vCPUs (AMD EPYC).", "r²SCAN relaxation in our DFT code (111 atoms): 91 s on 16 vCPUs (Intel Xeon).", "r²SCAN single point in our DFT code (111 atoms): 443 s on 16 vCPUs (Intel Xeon)."]}